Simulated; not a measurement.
{"formula": "C4H8Br4Si", "space_group": "P-42_1c", "property": "effective masses", "method": {"name": "r²SCAN+rVV10 without spin–orbit coupling or phonons, as the bare bands' conductivity masses, averaged over each edge's carriers at 300 K", "program": "The DFT code and BoltzTraP2 26.3.1"}, "notes": ["A carrier's mass is the harmonic mean over directions.", "The distance to the next band is the least at one k-point, among the states within 0.1 eV of the edge.", "Spin–orbit coupling splits a degenerate valence top, and can make the holes' density-of-states mass lighter.", "Coordinates of k are in the reciprocal axes of the conventional cell.", "The remaining notes are on the crystal's structure and ground state.", "In a crystal of molecules, the gap in r²SCAN+rVV10 was typically 35 to 45% narrower than by G₀W₀ in our tests."], "caution": "Some of these results are doubtful; see the notes after them.", "values": {"electron_mass_mₑ": 1.5, "electron_masses_by_direction_mₑ": {"in the ab plane": 1.6, "along c": 1.4}, "electron_density_of_states_mass_mₑ": 2.4, "effective_density_of_conduction_states_at_300_K_per_cm3": 9.1e+19, "conduction_bottom_at": "near k = (0, 0, 0.36)", "distance_to_the_next_conduction_band_eV": 0.0, "hole_mass_mₑ": 9.5, "hole_masses_by_direction_mₑ": {"in the ab plane": 12, "along c": 6.8}, "hole_density_of_states_mass_mₑ": 23, "effective_density_of_valence_states_at_300_K_per_cm3": 2.7e+21, "valence_top_at": "Γ", "distance_to_the_next_valence_band_eV": 0.0}, "structure": {"cell": {"a": 8.61, "c": 6.714}, "sites": [["Si", "2a", 0, 0, 0], ["C", "8e", 0.0969, 0.1501, 0.1592], ["H", "8e", 0.0194, 0.2015, 0.2692], ["H", "8e", 0.1518, 0.2415, 0.0721], ["Br", "8e", 0.055, 0.733, 0.6876]], "relaxed_in": "r²SCAN+rVV10", "starting_structure": "a measured one from the Crystallography Open Database"}, "ground_state": {"method": "r²SCAN+rVV10", "program": "dft", "energy_above_hull_meV_per_atom": 270, "magnetic_order": "none"}, "notes_on_the_results": {"notes": ["Two bands meet at the valence top, to within 5 meV.", "HSE06 puts the valence top near k = (0.43, 0, 0.29), so the holes' masses may differ from these."], "on_the_method": {"known_error": "We have no test on crystals of molecules or on bands as narrow as its holes', whose masses depend strongly on the functional, and whose real carriers often hop as small polarons."}}, "run_times": {"this_property": ["r²SCAN+rVV10 single point with band energies, 6 runs (34 atoms, 24 k-points): from 9 s (bands at 20 k-points) to 26 s (bands at 320 k-points) on 16 vCPUs, summing to 1.9 min.", "r²SCAN+rVV10 single point with band energies (34 atoms, 24 k-points, bands at 2 k-points): 20 s on 4 vCPUs (Intel Xeon).", "BoltzTraP2, band interpolation and Boltzmann transport (34 atoms, 12 bands, 414 irreducible k-points): 13 s on 4 vCPUs (AMD EPYC).", "Together these used 32 vCPU-minutes."]}}